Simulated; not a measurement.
{"formula": "Gd2Si2O7", "space_group": "P-1", "property": "Mössbauer parameters", "of": {"nucleus": "155Gd"}, "method": {"name": "r²SCAN", "program": "dft", "known_error": "In our tests its isomer shifts missed 17 measured ones by 0.02 mm/s on average, of a range of 0.7."}, "notes": ["The parameters are for atoms at rest. Velocities are for the γ ray of 86.5 keV. The coupling is eQVzz, for the ground level's tabulated quadrupole moment Q of +1270 mb (Stone, IAEA, INDC(NDS)-0833, 2021). A site's number counts its element's sites in the structure's order.", "The isomer shift is against a source in SmPd₃, from the density at the nucleus by a straight line that is fitted to the measured shifts of 17 sites. Thirteen of those sites are in closely related silicides, and none is in an oxide. In our tests on three metals, Vzz was 0.4 to 1.6 times the measured one.", "Spin–orbit coupling is left out, which can move the gradients at and beside Gd. In our tests it moved some heavy elements' by next to nothing, and Bi's in Bi₂Se₃ by over half.", "The gradients are those of the magnetic state, whose order, uneven filling of the orbitals or slight distortion can give a site a gradient or an asymmetry that the structure's symmetry forbids.", "Where the asymmetry is near 1, the signs and Vzz's axis say little.", "The remaining notes are on the crystal's structure and ground state.", "The gap in r²SCAN is typically 20 to 30% too narrow, by our tests.", "r²SCAN can choose the wrong magnetic order, or give one to a crystal that really has none."], "caution": "The crystal's structure or ground state is in some doubt; see the notes after the results.", "structure": {"cell": {"a": 6.679, "b": 6.713, "c": 12.136, "alpha": 94.06, "beta": 90.73, "gamma": 91.53}, "sites": [["Gd", "2i", 0.0516, 0.3267, 0.1166], ["Gd", "2i", 0.1181, 0.0874, 0.3598], ["Gd", "2i", 0.3315, 0.8255, 0.1069], ["Gd", "2i", 0.3659, 0.2312, 0.6313], ["Si", "2i", 0.1476, 0.6245, 0.3839], ["Si", "2i", 0.1529, 0.1509, 0.8835], ["Si", "2i", 0.3755, 0.7307, 0.5955], ["Si", "2i", 0.4884, 0.6699, 0.8248], ["O", "2i", 0.0006, 0.6666, 0.0819], ["O", "2i", 0.0025, 0.9905, 0.8149], ["O", "2i", 0.0328, 0.232, 0.5721], ["O", "2i", 0.0772, 0.4192, 0.3164], ["O", "2i", 0.2276, 0.9098, 0.6216], ["O", "2i", 0.2327, 0.0868, 0.0016], ["O", "2i", 0.2894, 0.776, 0.3157], ["O", "2i", 0.2888, 0.5757, 0.493], ["O", "2i", 0.3028, 0.7101, 0.9058], ["O", "2i", 0.3433, 0.2141, 0.8128], ["O", "2i", 0.3587, 0.4867, 0.1276], ["O", "2i", 0.3783, 0.1377, 0.2094], ["O", "2i", 0.3992, 0.58, 0.6968], ["O", "2i", 0.4168, 0.1731, 0.4454]], "relaxed_in": "r²SCAN", "starting_structure": "a measured one from the Crystallography Open Database"}, "values": {"sites": {"Gd1": {"isomer_shift_mm_per_s": 0.56, "quadrupole_coupling_mm_per_s": 5.2, "Vzz_1e21_V_per_m2": 11.8, "asymmetry": 0.98}, "Gd2": {"isomer_shift_mm_per_s": 0.56, "quadrupole_coupling_mm_per_s": -9.05, "Vzz_1e21_V_per_m2": -20.6, "asymmetry": 0.65, "Vzz_axis": "at 13° to its shortest bond (to O)"}, "Gd3": {"isomer_shift_mm_per_s": 0.61, "quadrupole_coupling_mm_per_s": 12.55, "Vzz_1e21_V_per_m2": 28.5, "asymmetry": 0.56, "Vzz_axis": "at 86° to its shortest bond (to O)"}, "Gd4": {"isomer_shift_mm_per_s": 0.53, "quadrupole_coupling_mm_per_s": -11.08, "Vzz_1e21_V_per_m2": -25.2, "asymmetry": 0.66, "Vzz_axis": "at 30° to its shortest bond (to O)"}}, "mean_isomer_shift_mm_per_s": 0.57}, "ground_state": {"method": "r²SCAN", "program": "dft", "energy_above_hull_meV_per_atom": 0, "magnetic_order": "ferrimagnetic", "kind_of_order_is_decided_in_this_method": false}, "notes_on_the_results": {"notes": ["At Gd1 the asymmetry is so near 1 that the quadrupole coupling and Vzz have no sign.", "No hyperfine field is given, since in our tests at Eu and Gd its contact part was 3 to 8 times the whole measured field.", "The remaining notes are on the crystal's structure and ground state.", "The magnetic order is undecided, since the lowest states are too close to rank with confidence. Its opposed Gd moments are equal, as in an antiferromagnet, and it counts as ferrimagnetic only because no symmetry relates their sites."]}, "run_times": {"this_property": ["r²SCAN single point with electric field gradients (44 atoms, 90 k-points, spin-polarised): 4.8 min on 16 vCPUs (AMD EPYC)."]}}